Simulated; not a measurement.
{"property": "formation energy and charge levels of a defect in a 2D semiconductor or insulator", "host": "monolayer MoS₂ (2H) under 4% biaxial tension", "formula": "MoS2", "defect": "Zr on a site of Mo", "symbol": "Zr_Mo", "series": ["Atoms on a site of Mo, in monolayer MoS₂ under 4% biaxial tension, with what is put in changing", "Zr_Mo in monolayer MoS₂, with the biaxial strain changing"], "method": "Plane-wave PAW DFT in our DFT code, on a free-standing monolayer that repeats only in its plane, with no symmetry and no vibrations. r²SCAN+rVV10 made 56 rough relaxations in a cell of 48 sites at one k-point, from different sites, remade bonds, random moves and net spins, and from the lowest neutral shapes among 120 relaxations in a learned potential. The search had no starts from the learned potential PET-MAD. In 3,051 other cases its starts gave a neutral form over 0.1 eV (4% of a typical gap) below the other first starts' in 1.0%, and such a form of another defect in 2.4%. That test covered only neutral states. r²SCAN+rVV10 relaxed the lowest few at each charge in the main cell of 108 sites at Γ, and HSE06, which has no dispersion here, relaxed the lowest few of those, and each charge's shape at the next. r²SCAN+rVV10 also tried HSE06's lowest. rev-vdW-DF2 relaxed only r²SCAN+rVV10's lowest, or failing that HSE06's. Each of these three functionals has its own lattice, which is strained and held. Forces were brought under 0.025 eV/Å. The charges from −2 to +2 were tried. The screened hybrid is a single point on HSE06's structure. It is r²SCAN with a share of exact exchange that follows the sheet's calculated screening, from 5% at short range to 100% at long range. Spin–orbit coupling is only in the values that name it, which are single points with any moment along the normal. Each listed charge's lowest state in the main cell was tested by our DFT code's search for lower electronic states. A charged cell is corrected to a lone defect by our own form of the dielectric-slab correction (after Komsa and others, Phys. Rev. X 4, 031044), with r²SCAN+rVV10's static polarisabilities and the far atoms' potentials.", "lab_check_and_known_error": "This kind missed its lab check for levels, sites and ionisation energies, and passed it for the type of doping. The levels were measured by tunnelling in Mo and W dichalcogenides on substrates, while these sheets are free, and are themselves uncertain by 0.1 to 0.35 eV. With spin–orbit shifts added, HSE06's one-electron levels missed 21 measured depths by 0.30 eV on average (14% of the gap, against a mark of 10%), mostly by being shallower, and ordered 87% of clearly different pairs rightly. Its charge transition levels missed 12 by 0.29 eV (15%), the screened hybrid's by 0.27 (14%), and both ordered only 55% rightly. HSE06 had the measured type of doping in 24 of 26 cases, and the site, shape or spin in 10 of 14, some of them measured on thicker crystals, and two hosts' ionisation energies missed by 3% on average. Before doubtful measurements were set aside those were 25 of 29, 10 of 15 and, for three hosts, 6%. No formation energy was checked against a measurement. In r²SCAN+rVV10, and mostly in Mo and W dichalcogenides, a cell about twice as large moved formation energies and levels by 0.02 eV on average (under 1% of the mean energy or gap), though a shallow carrier's can move by 0.2. In that functional VASP repeated 49 formation energies to 0.02 eV on average (0.7% of their mean size), and 99 levels to under 0.01 eV (0.3% of the gap). In 59 cases from across this kind, a search with three times the starts found an HSE06 state that was over 0.1 eV lower (4% of a typical gap) at 10 of 195 charges, by up to 0.85 eV, though at none in a Mo or W dichalcogenide.", "definitions": "A defect counts as named while its guests stay near their sites and no other atom leaves its own by most of a bond. Other defects of the same atoms, such as swaps, weren't searched in full. Charge transition levels are thermodynamic, between the lowest shapes and spins found at each charge, and include the weakly screened energy of charging a sheet in vacuum. Of the band gaps, only the screened hybrid's and G₀W₀'s have that energy too, so a level just beyond another method's edge (a negative depth) can be inside a free sheet's gap. The screened hybrid's depths can be a few tenths of an eV too large, as its gap is mostly wider than G₀W₀'s and lacks spin–orbit coupling. A substrate or a dielectric would narrow the gap, and make donors and acceptors shallower. A carrier spreads over the cell if its mean weight on the outer half of the atoms is over 60% of that on all. A charge that is only such a carrier isn't counted, and a method that doesn't hold a charge has no value for its levels. A defect that is positive at mid-gap acts as a donor, and one that is negative as an acceptor, while a neutral one may still be a deep trap. There two charges are given where a level lies within 0.1 eV, and a neutral defect's spread carrier counts as given up. The screening length is 2π times the in-plane polarisability. One-electron levels are Kohn–Sham eigenvalues above that method's valence band, aligned by the far atoms with no charge correction. They're among the ten bands on either side of the last filled one, less those that spread over the cell. Without spin or spin–orbit coupling each holds two electrons. HSE06's solid reservoirs have r²SCAN+rVV10's cells, which are scaled to its own minimum unless they hold layers, chains or molecules. In a limit that is rich in one of the host's elements, the monolayer sets the other's, and no further compound is considered. A method in which the monolayer is unstable against its elements has no such limits. Heights count from the bent sheet, and nearest atoms are in Å from the defect's middle, with z along the normal. Moments are Hirshfeld's. A small v is a vacancy.", "notes": ["Zr_Mo(0) has opposed moments in HSE06, which favours them, so it may be a broken-symmetry stand-in for the true spin state. Its largest moment is 0.2 μB there, and 0.0 in r²SCAN+rVV10.", "At the charge +2, r²SCAN+rVV10 didn't hold a further hole at the defect.", "At the charge +1, r²SCAN+rVV10 didn't hold a further hole at the defect."], "host_values": {"lattice_constants_Å": {"HSE06": [3.276], "r²SCAN+rVV10": [3.299], "rev-vdW-DF2": [3.297]}, "bonds_in_HSE06_Å": {"Mo–S": [2.42]}, "band_gap_eV": {"HSE06": 1.29, "screened hybrid": 1.76, "r²SCAN+rVV10": 0.88, "rev-vdW-DF2": 0.9, "r²SCAN+rVV10 with spin–orbit coupling": 0.88}, "valence_band_from_the_vacuum_eV": {"HSE06": -6.16, "screened hybrid": -6.36, "r²SCAN+rVV10": -5.9, "rev-vdW-DF2": -5.94, "r²SCAN+rVV10 with spin–orbit coupling": -5.9}, "static_screening_length_in_r²SCAN+rVV10_Å": 46.4, "formation_energy_eV_per_formula_unit": {"HSE06": -2.77, "r²SCAN+rVV10": -2.63, "rev-vdW-DF2": -2.54}}, "formation_energy_when_neutral_eV": {"from hcp Zr and bcc Mo": {"HSE06": -1.46, "r²SCAN+rVV10": -1.74, "rev-vdW-DF2": -1.45}, "on the two limits": "They are lower bounds, since a guest's own compounds with the host's elements may form first, which can raise them by several eV.", "Mo-rich, with Zr from hcp Zr": {"HSE06": -1.46, "r²SCAN+rVV10": -1.74, "rev-vdW-DF2": -1.45}, "S-rich, with Zr from hcp Zr": {"HSE06": -4.24, "r²SCAN+rVV10": -4.37, "rev-vdW-DF2": -3.99}}, "charge_with_the_Fermi_level_at_mid_gap": {"HSE06": "0 or -1", "screened hybrid": "0 or -1", "r²SCAN+rVV10": "0 or -1", "rev-vdW-DF2": "0 or -1"}, "charges_stable_within_the_gap": {"HSE06": [0, -1], "screened hybrid": [0, -1]}, "charge_transition_levels": [{"transition": "(0/-1)", "from_the_vacuum_eV": {"HSE06": -5.51, "screened hybrid": -5.47, "r²SCAN+rVV10": -5.39, "rev-vdW-DF2": -5.41, "r²SCAN+rVV10 with spin–orbit coupling": -5.38}, "above_the_valence_band_eV": {"HSE06": 0.64, "screened hybrid": 0.89, "r²SCAN+rVV10": 0.51, "rev-vdW-DF2": 0.53, "r²SCAN+rVV10 with spin–orbit coupling": 0.51}, "below_the_conduction_band_eV": {"HSE06": 0.64, "screened hybrid": 0.87, "r²SCAN+rVV10": 0.37, "rev-vdW-DF2": 0.37, "r²SCAN+rVV10 with spin–orbit coupling": 0.36}}, {"transition": "(-1/-2)", "from_the_vacuum_eV": {"HSE06": -4.57, "screened hybrid": -4.53, "r²SCAN+rVV10": -4.49, "rev-vdW-DF2": -4.53, "r²SCAN+rVV10 with spin–orbit coupling": -4.49}, "above_the_valence_band_eV": {"HSE06": 1.59, "screened hybrid": 1.83, "r²SCAN+rVV10": 1.41, "rev-vdW-DF2": 1.41, "r²SCAN+rVV10 with spin–orbit coupling": 1.41}, "below_the_conduction_band_eV": {"HSE06": -0.3, "screened hybrid": -0.07, "r²SCAN+rVV10": -0.53, "rev-vdW-DF2": -0.51, "r²SCAN+rVV10 with spin–orbit coupling": -0.54}}], "agreement_of_the_methods": "HSE06, r²SCAN+rVV10 and rev-vdW-DF2 agree on the sign of the formation energy from the elements, and span 0.29 eV, or 17% of the largest. HSE06, screened hybrid, r²SCAN+rVV10 and rev-vdW-DF2 agree on its charge at mid-gap, though a level lies close to there. From the vacuum, the 4 functionals' (0/-1) levels span 0.12 eV, or 9% of HSE06's gap. From the vacuum, the 4 functionals' (-1/-2) levels span 0.08 eV, or 6% of HSE06's gap.", "states": [{"charge": 0, "method": "HSE06", "net_spin_μB": 0, "structure": "One Zr lies on a site of Mo, with 6 S at 2.56 Å and 6 Mo at 3.37 Å.", "largest_moments_μB": ["Mo 0.24", "Mo -0.24", "Mo 0.15", "Mo -0.14", "Mo -0.10", "Mo 0.09"], "Bader_charges_e": ["Zr +1.99"], "one_electron_levels_in_the_gap_eV": {"HSE06": ["0.50: up, empty, 54% on Mo, 36% on S, 9% on Zr", "0.50: down, empty, 54% on Mo, 36% on S, 9% on Zr"], "r²SCAN+rVV10 with spin–orbit coupling": ["0.20 (×2): empty"]}, "nearest_atoms": ["Zr 0.00 0.00 0.00", "S 0.00 2.06 1.52", "S 0.00 2.07 -1.52", "S 1.79 -1.02 1.52", "S 1.79 -1.02 -1.52", "S -1.79 -1.02 1.52", "S -1.79 -1.02 -1.52", "Mo 1.71 -2.89 0.00", "Mo -1.71 -2.89 0.00", "Mo -1.65 2.94 0.00", "Mo 3.37 -0.03 0.00", "Mo 1.65 2.94 0.00", "Mo -3.37 -0.03 0.00"], "next_states_found": [{"higher_by_eV": {"HSE06": 0.2}, "net_spin_μB": 2, "structure": "One Zr lies on a site of Mo, with 6 S at 2.55 (×4) and 2.57 (×2) Å and 6 Mo at 3.33 (×2), 3.38 (×2) and 3.41 (×2) Å."}]}, {"charge": -1, "method": "HSE06", "net_spin_μB": 1, "structure": "One Zr lies on a site of Mo, with 6 S at 2.56 Å and 6 Mo at 3.35 Å.", "largest_moments_μB": ["Mo 0.14", "Mo 0.14", "Mo 0.14", "Mo 0.13", "Mo 0.13", "Mo 0.13", "Zr 0.09"], "Bader_charges_e": ["Zr +1.97"], "one_electron_levels_in_the_gap_eV": {"HSE06": ["0.16: up, filled, 55% on Mo, 37% on S, 7% on Zr", "0.72: down, empty, 54% on Mo, 37% on S, 9% on Zr"], "r²SCAN+rVV10 with spin–orbit coupling": ["0.16: filled", "0.40: empty"]}, "charge_correction_eV": 0.7, "nearest_atoms": ["Zr 0.00 0.00 0.00", "S 0.00 2.05 -1.53", "S 1.77 -1.02 1.53", "S 1.77 -1.02 -1.53", "S -1.77 -1.02 -1.53", "S 0.00 2.05 1.53", "S -1.78 -1.02 1.53", "Mo 1.70 -2.89 0.00", "Mo 3.35 -0.02 0.00", "Mo 1.65 2.92 0.00", "Mo -1.70 -2.89 0.00", "Mo -1.66 2.92 0.00", "Mo -3.36 -0.03 0.00"]}, {"charge": -2, "method": "HSE06", "net_spin_μB": 0, "structure": "One Zr lies on a site of Mo, with 6 S at 2.55 Å and 6 Mo at 3.35 Å.", "Bader_charges_e": ["Zr +1.97"], "one_electron_levels_in_the_gap_eV": {"HSE06": ["0.41: filled, 54% on Mo, 37% on S, 8% on Zr"], "r²SCAN+rVV10 with spin–orbit coupling": ["0.38 (×2): filled"]}, "charge_correction_eV": 2.83, "nearest_atoms": ["Zr 0.00 0.00 0.00", "S 0.00 2.03 -1.55", "S -1.76 -1.01 -1.55", "S 0.00 2.03 1.55", "S 1.76 -1.01 1.55", "S 1.76 -1.01 -1.55", "S -1.76 -1.01 1.55", "Mo -1.66 2.91 0.00", "Mo 1.68 -2.89 0.00", "Mo 3.35 -0.01 0.00", "Mo 1.66 2.91 0.00", "Mo -3.35 -0.01 0.00", "Mo -1.69 -2.89 0.00"]}], "run_times": ["r²SCAN+rVV10 single point in our DFT code (48 atoms): 20 s on 4 vCPUs (AMD EPYC).", "r²SCAN+rVV10 rough relaxations of the search, up to eight in turn, in our DFT code, 14 runs (48 atoms): 53 to 990 s each on 4 vCPUs (AMD EPYC 9755).", "relaxations with a learned potential, and not DFT (48 atoms): 2 s on one shared H100.", "r²SCAN+rVV10 single point in our DFT code, 5 runs (108 atoms): 23 to 112 s each on 16 vCPUs (AMD EPYC, AMD EPYC 9755).", "r²SCAN+rVV10 relaxation in our DFT code, 6 runs (108 atoms): 66 to 199 s each on 16 vCPUs (AMD EPYC 9755, Intel Xeon 6975P-C).", "HSE06 single point in our DFT code (108 atoms): 11 s on one H200.", "HSE06 relaxation in our DFT code, 5 runs (108 atoms): 11 to 49 s each on one H100.", "HSE06 search for a lower electronic state in our DFT code, 3 runs (108 atoms): 44 to 85 s each on one H100.", "r²SCAN+rVV10 search for a lower electronic state in our DFT code, 3 runs (108 atoms): 361 to 476 s each on 16 vCPUs (AMD EPYC 9755).", "screened hybrid single point in our DFT code (108 atoms): 22 s on one H200.", "screened hybrid single point with a search for a lower electronic state in our DFT code, 3 runs (108 atoms): 33 to 81 s each on one H100.", "rev-vdW-DF2 single point in our DFT code (108 atoms): 31 s on 16 vCPUs (AMD EPYC).", "rev-vdW-DF2 relaxation with a search for a lower electronic state in our DFT code, 3 runs (108 atoms): 56 to 228 s each on 16 vCPUs (AMD EPYC 9755, Intel Xeon 6975P-C).", "r²SCAN+rVV10 spin–orbit single point in our DFT code (108 atoms): 16 s on one H200.", "r²SCAN+rVV10 spin–orbit single point with a search for a lower electronic state in our DFT code, 3 runs (108 atoms): 16 to 31 s each on one H100."]}